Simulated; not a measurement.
{"formula": "Rb2PuTa2O7", "space_group": "I4/mmm", "property": "plasma frequency and Fermi velocity", "method": {"name": "r²SCAN+U (U = 1 eV on Pu)", "program": "The DFT code and BoltzTraP2 26.3.1", "known_error": "In our tests on 28 metals, its plasma frequencies missed the measured ones by 13% in the median and were mostly too high, most of all in the magnets Fe and FeSn, at 1.7 and 2.6 times the measured."}, "notes": ["BoltzTraP2 interpolated the bands from 11552 irreducible k-points. The sums over the Fermi surface are at 300 K, without spin–orbit coupling, averaged over magnetic domains. The plasma frequency is Drude's, unscreened. All electrons are taken to have one mean free path λ, which isn't calculated. Correlations that make electrons heavier are left out.", "In reality an actinide's 5f bands are much changed by spin–orbit coupling and by correlation, which are left out, so these figures are only a rough guide wherever those bands reach the Fermi level.", "These figures depend on the U, and this method can leave a real Mott insulator metallic.", "These are the figures of the magnetic order that is given, and can change much with that order.", "The remaining notes are on the crystal's structure and ground state.", "r²SCAN+U can choose the wrong magnetic order, or give one to a crystal that really has none."], "caution": "Some of these results are doubtful; see the notes after them.", "values": {"plasma_frequency_eV": 2.03, "rms_fermi_velocity_1e5_m_per_s": 2.5, "resistivity_times_mean_free_path_1e-16_ohm_m2": 49.9, "lowest_plasma_frequency_eV": 0.02, "highest_plasma_frequency_eV": 2.48, "resistivity_times_mean_free_path_along_best_axis_1e-16_ohm_m2": 33.2, "resistivity_times_mean_free_path_along_worst_axis_1e-16_ohm_m2": null, "spin_polarisation_of_current_percent": -26}, "structure": {"cell": {"a": 4.012, "c": 22.449}, "sites": [["Rb", "4e", 0, 0, 0.1925], ["Pu", "2a", 0, 0, 0], ["Ta", "4e", 0, 0, 0.4075], ["O", "2b", 0, 0, 0.5], ["O", "4e", 0, 0, 0.3249], ["O", "8g", 0, 0.5, 0.081]], "relaxed_in": "r²SCAN+U (U = 1 eV on Pu)", "starting_structure": "a calculated one from the Alexandria database"}, "ground_state": {"method": "r²SCAN+U", "program": "dft", "energy_above_hull_meV_per_atom": 19, "magnetic_order": "ferromagnetic"}, "notes_on_the_results": {"notes": ["The plasma frequency is 2.48 eV in the ab plane and 0.02 along c, with a root mean square of 2.03.", "The resistivity times λ is 33.2 × 10⁻¹⁶ Ω m² in the ab plane and over 100000 along c, with a harmonic mean of 49.9. A product of over 999 isn't given as a value, since it is only rough, and the k-mesh's noise can make it far too low.", "The mean plasma frequency is 1.24 eV for the majority spin and 1.61 eV for the minority spin, which add in squares. In these sums the two spins have 0.35 and 0.03 states per eV and atom, with root-mean-square velocities of 1.59 and 6.80 × 10⁵ m/s. With one relaxation time, the current's spin polarisation is 26%, in favour of the minority spin.", "A plasma frequency under 0.2 eV may be mostly the k-mesh's noise.", "The remaining notes are on the crystal's structure and ground state.", "The ground state's moments on plutonium are the spins alone, without the orbital moments that spin–orbit coupling brings. The real moments on plutonium, and their order, may be quite different, or they may vanish.", "The crystal comes out as a metal with its U, which suits insulators: a U favours moments, and an order of charges or orbitals that would open a gap can be missed."]}, "run_times": {"this_property": ["r²SCAN+U single point with band energies, 28 runs (12 atoms, 576 k-points, spin-polarised): from 36 s (bands at 93 k-points) to 3.6 min (bands at 888 k-points) on 16 vCPUs (Intel Xeon), summing to 63 min.", "BoltzTraP2, band interpolation and Boltzmann transport, 4 runs (12 atoms, 5 bands): from 4 s (93 irreducible k-points) to 10 s (1,371 irreducible k-points) on 4 vCPUs (AMD EPYC), summing to 25 s.", "BoltzTraP2, band interpolation and Boltzmann transport, 2 runs (12 atoms, 5 bands): 55 s (3,916 irreducible k-points) and 7.5 min (11,552 irreducible k-points) on 32 vCPUs (AMD EPYC).", "Together these used 21 vCPU-hours."]}}